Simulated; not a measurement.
{"material": "amorphous Al₅₀La₃₀Y₁₃Ti₇ oxide", "nominal_atomic_percent": {"Al": 19.72, "La": 11.83, "O": 60.55, "Ti": 2.76, "Y": 5.13}, "how_its_cells_were_made": "The learned potential PET-MAD-S 1.6 cooled 6 melts of about 98 atoms (starting temperature 3400 to 3900 K) at 74 to 86 K/ps, with its pressure corrected to DFT's, to 45% of their starting temperature, and then to 300 K in a few ps. VASP, in r²SCAN+rVV10 without spin, then relaxed each glass's atoms and volume at 0 K. Springs kept the hot anions from pairing. So fast a quench leaves more disorder than a real glass has, and the composition may really crystallise or unmix.", "cell": "Number 5 of 6. One cell's values scatter about the glass's.", "atoms_in_the_cell": {"Al": 20, "La": 11, "O": 60, "Ti": 3, "Y": 5}, "structure": {"method": "A learned potential's quench, last relaxed in r²SCAN+rVV10 by our DFT code.", "cubic_cell_side_angstrom": 10.936, "positions_angstrom": {"Al": [[5.41, 0.12, 1.96], [1.46, 2.81, 10.43], [0.63, 5.26, 8.4], [10.85, 7.87, 4.81], [2.6, 5.44, 3.1], [9.2, 2.55, 5.94], [10.66, 10.04, 3.21], [5.85, 8.35, 6.19], [8.48, 0.46, 1.24], [7.95, 6.01, 2.0], [9.96, 4.49, 10.76], [10.83, 10.67, 6.45], [1.7, 1.24, 4.58], [5.77, 6.04, 3.96], [3.88, 2.9, 1.37], [4.61, 9.03, 9.2], [6.38, 2.96, 7.17], [6.45, 0.78, 9.1], [7.25, 8.74, 0.25], [7.26, 0.38, 6.1]], "La": [[3.9, 0.13, 6.6], [1.76, 10.64, 0.42], [0.22, 7.15, 1.45], [4.12, 4.24, 8.79], [3.38, 8.7, 3.26], [4.74, 6.38, 0.68], [6.94, 3.35, 0.09], [9.57, 0.99, 9.24], [10.49, 2.88, 2.66], [3.91, 3.53, 5.16], [7.56, 8.89, 3.47]], "O": [[0.55, 0.76, 3.36], [8.26, 2.12, 2.01], [3.26, 6.41, 9.58], [7.5, 0.91, 10.52], [0.89, 5.21, 3.54], [6.52, 5.14, 1.53], [8.24, 6.79, 7.67], [1.0, 1.47, 9.39], [7.99, 3.48, 6.79], [10.1, 0.43, 0.47], [5.76, 8.22, 10.39], [3.85, 10.37, 1.75], [0.39, 3.65, 0.58], [10.45, 9.86, 7.92], [6.23, 6.81, 5.53], [10.46, 9.65, 5.07], [2.56, 6.71, 1.88], [5.08, 10.69, 8.86], [1.53, 0.34, 6.14], [5.9, 1.62, 6.03], [5.36, 4.34, 6.91], [5.33, 1.91, 1.73], [9.06, 10.45, 2.66], [1.08, 9.34, 2.22], [3.38, 2.35, 7.29], [7.75, 6.24, 3.7], [1.12, 6.93, 7.93], [6.98, 9.62, 5.83], [3.24, 3.87, 2.67], [5.99, 2.49, 8.85], [0.65, 8.35, 10.32], [1.65, 7.89, 4.84], [4.29, 8.83, 5.52], [2.6, 2.01, 0.55], [10.07, 8.04, 3.25], [10.76, 4.24, 7.17], [3.26, 9.0, 10.42], [1.69, 4.01, 9.11], [10.29, 6.41, 5.62], [9.01, 3.3, 9.98], [6.13, 0.04, 3.55], [10.51, 5.8, 9.73], [6.33, 5.63, 9.61], [3.82, 5.97, 4.31], [4.47, 3.99, 0.13], [10.25, 1.42, 6.8], [9.36, 5.16, 1.35], [1.22, 2.89, 5.02], [6.03, 4.22, 4.21], [3.11, 8.79, 7.98], [9.67, 3.81, 4.76], [6.89, 10.16, 1.23], [3.43, 1.2, 4.49], [8.01, 7.64, 1.35], [5.59, 8.05, 7.91], [7.62, 0.55, 7.8], [2.1, 5.03, 6.25], [5.43, 7.47, 2.82], [8.32, 1.31, 5.03], [8.2, 8.43, 9.73]], "Ti": [[0.45, 4.79, 5.36], [6.93, 7.14, 8.89], [2.21, 7.86, 9.37]], "Y": [[1.26, 2.47, 7.38], [8.13, 5.52, 5.79], [10.02, 7.91, 8.63], [2.91, 7.14, 6.33], [6.74, 2.17, 3.66]]}}, "density": {"method": "The volume that VASP's r²SCAN+rVV10 gave after the learned potential's quench.", "known_error": "It was 4% from the measured density (root mean square) in 45 oxide glasses and dense films.", "g_per_cm3": 4.59}, "thermal_conductivity": {"method": "Calculated by the harmonic theory of Allen and Feldman, in r²SCAN+rVV10 without spin, by our plane-wave PAW DFT code. That relaxed the cell's atoms again at its volume, to 0.003 eV/Å, and found its force constants by perturbation theory, at 500 eV and Γ. They were interpolated to 4×4×4 wavevectors, with the long-ranged forces of the Born charges. A mode's diffusivity sums its couplings to the others by the heat flux, and we gave that sum's delta function a Gaussian's standard deviation of 1.2 meV, which is four spacings of the lower half of the modes. The modes have Bose–Einstein statistics, and the structure is frozen at every temperature. Anharmonicity, the long free paths of sound waves, any electrons' heat and a film's interfaces are left out.", "known_error": "It usually reads low, and it failed its check on films. For about 55 bulk oxide glasses at room temperature, it gave a median 0.8 of the measured value, and 0.65 to 1.1 for eight in ten. About a quarter of those were measured as diffusivities, which we multiplied by our own heat capacities. For 19 oxide and nitride films the median was 0.8 too, but that range was 0.5 to 1.6, and it predicted the changes between one laboratory's films no better than assuming none. In–Zn and In–Ga–Zn oxides read 0.45 to 0.75, and no oxide of Hf or Zr could be checked. Other temperatures are nearly unchecked, and the cold values can be much lower still, as Si₃N₄'s was at 100 K.", "at_300_k_w_per_m_k": 0.814, "along_x_y_and_z_at_300_k_w_per_m_k": [0.802, 0.849, 0.789], "by_temperature_w_per_m_k": {"100 K": 0.382, "150 K": 0.545, "200 K": 0.665, "250 K": 0.751, "300 K": 0.814, "400 K": 0.893, "500 K": 0.937, "600 K": 0.965}}, "dielectric_response": {"method": "Perturbation theory in r²SCAN+rVV10 by our DFT code, on a shifted 2×2×2 mesh, with the ions' part from the harmonic modes at Γ. One soft mode can dominate that part in a cell.", "known_error": "These weren't themselves checked against measurements. In 356 oxide cells both constants were a median 2% above those of a method in VASP, whose static constant erred by about 25% against measured oxides. That one was 1.6 to 1.8 times too high for five of nine films with much La or Zr, and only 0.4 to 0.6 of the four highest measured constants, those of Nb₂O₅, SrTa₂O₆, LaLuO₃ and a bismuth borate.", "electronic_dielectric_constant": 3.54, "static_dielectric_constant": 14.2, "mean_born_charges_e": {"Al": 2.71, "La": 4.03, "O": -2.16, "Ti": 4.14, "Y": 3.67}}, "run_times": ["r²SCAN+rVV10 relaxation, perturbation theory with a field and Allen–Feldman sums in our DFT code (99 atoms): 521 s on 16 vCPUs (AMD EPYC)."]}